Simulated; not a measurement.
{"reaction": "[Sc(H₂PO₄)(H₂O)₅]²⁺ ⇌ [Sc(HPO₄)(H₂O)₅]⁺ + H⁺", "what": "Loss of a proton from Sc(III) with 1 × phosphate, at a net charge of +2", "ligand": {"name": "phosphate", "as_a_neutral_molecule": "H₃PO₄", "SMILES_without_its_movable_protons,_and_with_its_donors_numbered": "[O-:1]P([O-:2])([O-:3])=[O:4]"}, "about": "An equilibrium in water at 25 °C and infinite dilution, of the sort that decides what wet etches, cleans and polishes dissolve and keep in solution. A complex here has one central atom, and is given in its lowest form found, with whatever number of bound waters that has. Ions and ligands are crossed to fill series, so many of these species would really precipitate, polymerise or react further, or form too slowly to be seen, and none of that is considered.", "series": ["Loss of a proton from M(III) with 1 × phosphate, at a net charge of +2", "Loss of a proton from Sc(III) with 1 × L, at a net charge of +2", "Loss of a proton from Sc(III) with n × phosphate, at a net charge of +3 − n", "Loss of a proton from Sc(III) with 1 × phosphate, at a net charge of q"], "method": {"solvent": "There are two models of the water, both inside a continuum. The fuller one gives each solute 12 explicit outer waters, beyond any that are bound to its centre. The other has no outer waters. The continuum has no hydrogen bonds, and hydrates small or highly charged ions too weakly, so without outer waters a reaction that neutralises charge is often too favourable by many powers of ten.", "structures": "The learned potential OrbMol-v2, with a cheap continuum and corrections from DFT, searched the number of bound waters, the donors, the protons' places, the shape and the conformation. The lowest forms were then relaxed in B3LYP-D4 by PySCF, in C-PCM water with SMD's radii, with def2-SVP on H to F, def2-TZVP on heavier atoms (less the main groups' f functions), and diffuse functions on N, chalcogens and halogens. They were ranked by their free energy in ωB97M-V, the main method, less 8 kJ/mol for each bound water, which is our estimate of its gain from outer waters. The lowest was given outer waters, as were any close second and any likely form with one or two more bound waters, which may last only among outer ones. The lowest of those was then taken, by that method and the potential's vibrations, or by DFT's own where those were in doubt. It's used in every method. The model with no outer waters uses the form from which that cluster was begun, which needn't be its own lowest. Except under its clusters, a species is described below as it is with no outer waters.", "outer_waters": "The learned potential searched about 250 arrangements of the outer waters on that form, and B3LYP-D4 relaxed the whole of the likeliest cluster in which the solute keeps its protons and ligands. Its vibrations are from one-sided differences of DFT's forces, less the potential's estimate of their anharmonic error. A solute X has the chemical potential of X(H₂O)₁₂, less that of (H₂O)₁₂ at a twelfth of the liquid's concentration. One minimum so stands for the liquid's many arrangements. Bound waters may come off as it relaxes, which leaves more than 12 outer ones, and those further ones are subtracted at water's own chemical potential. The solute's conformation isn't searched again among the waters, so it may keep an inner hydrogen bond that they would really open. A free ligand, or an ion with only water's ligands, usually has the mean of two or three independent searches. Any CCSD(T) value with outer waters is ωB97M-V's, plus what CCSD(T) changes in the reaction without them, in which each proton is for this counted as H₃O⁺ less H₂O. There is none if a species has another form among the waters.", "free_energies": "All methods share the terms for nuclear motion: a rigid rotor with B3LYP-D4's unscaled harmonic vibrations, from differences of its forces, with Grimme's free-rotor entropy for modes under about 100 cm⁻¹. Small imaginary wavenumbers, which waters' nearly free turns often give, count as real. The terms include the spin's multiplicity and the symmetry number, which for a complex and its clusters is that of its donors on the nearest ideal polyhedron, halved if it's chiral and its ligand isn't. A linear complex has the whole molecule's, if that is larger. Other forms, conformers and orbital degeneracy aren't counted. Solutes are at 1 mol/L, and water is the pure liquid.", "energies": "Final energies are single points by PySCF, in the def2-TZVPD basis with density fitting, in SMD's continuum of water at 25 °C, with SMD18's radii for Br and I and at least 2 Å for each metal. Elements past Kr have def2's scalar-relativistic core potentials, and there is no other relativity, no spin–orbit coupling and no counterpoise correction. The second continuum is C-PCM, with 1.2 times the van der Waals radii (1.32 Å for H, and at least 2.4 Å for metals) and no surface tensions. The values in a vacuum are on the same structures. There most ions with two or more negative charges don't bind their last electrons, which only the basis holds in. CCSD(T) is a composite estimate of its basis limit in a vacuum, with ωB97M-V's solvation energy added: Hartree–Fock in quadruple zeta, MP2's correlation extrapolated from triple and quadruple zeta (both by PySCF), and Psi4's DLPNO-CCSD(T) less its local MP2 in triple zeta, with its normal cut-offs, but for a tight one on pairs and looser ones on triples. The bases are jun-cc-pV(n+d)Z for H, B to F and Al to Cl, cc-pwCVnZ for the d block, and aug-cc-pwCVnZ less its highest diffuse shell for the heavier p block, with core potentials from Cu on. The d block's outer cores and the heavier p block's d shells are correlated, and other cores are frozen. On 14 small reactions of ours, the local approximation was 0.014 eV (0.6% of their mean size) from canonical CCSD(T) on average, and at most 0.04 eV (3%), and bound every complex a little too weakly.", "water": "With outer waters, a water molecule's chemical potential is the step from (H₂O)₁₂ to (H₂O)₁₃, by the means of about 16 searches of each. Without them, it's that of one molecule in the continuum, at 55.34 mol/L.", "protons": "With outer waters, the proton's chemical potential is calculated, as the step from (H₂O)₁₂ to H⁺(H₂O)₁₂. Without them it isn't calculated: its hydration free energy is −1112.5 kJ/mol, which Tissandier and colleagues derived from measurements (as given by Kelly, Cramer and Truhlar, J. Phys. Chem. B 111, 408).", "properties": "Charges, spins and Wiberg's bond orders are of ωB97M-V's orbitals in SMD, in intrinsic atomic orbitals that are built on the free atoms' Hartree–Fock orbitals. The frontier levels are that calculation's too, where the lowest empty one is often a diffuse state, and the dipole is about the centre of mass.", "tests": "Of 464 species that were searched again with twice the starts, 13 came out over 14 kJ/mol lower with outer waters, which is 2.5 powers of ten in a constant, and 13 as much higher. The largest fall was 25 kJ/mol. Of 925 searches of outer waters on ions that had several, 1 ended over 25 kJ/mol above their middle one, or the lower of two. Such a stray is left out, but wouldn't be noticed in a complex with a ligand, which nearly always has only one. In 189 reactions with no outer waters, ωB97M-V/def2-QZVPPD was 2.9 kJ/mol from the main method on average (4.2% of their free energies' mean size). In 189 reactions with no outer waters, ωB97M-V by Psi4 was 0.9 kJ/mol from the main method on average (1.3% of their free energies' mean size).", "runs": "The runs below include those on rival forms, whose warnings needn't apply to the forms that are used."}, "results": [{"model": "with 12 outer waters", "equation": "[Sc(H₂PO₄)(H₂O)₅]²⁺ ⇌ [Sc(HPO₄)(H₂O)₅]⁺ + H⁺", "known_error": "Against 183 pKa values of complexes and oxoacids that were measured, or follow from measured constants, ωB97M-V's values with 12 outer waters were 1.6 powers of ten off on average (26% of their mean size), with a mean error of −0.3. The other methods' average misses were: PBE0-D3(BJ) 2.2, r²SCAN-D4 2.6, CCSD(T) 2.1 (on 81). Between like-charged cases that differ only in the ion or the ligand, the 1548 changes were off by 55% of their measured mean size, and 90% of the 1221 of a power of ten or more had the right sign. Within one oxidation state, the 563 changes were off by 80% of their measured mean size, and 85% of the 362 of a power of ten or more had the right sign. The check of ωB97M-V, whose marks were 2 powers of ten, 50% and 85%, was missed. For the 27 with this case's charges, the mean error was −0.4, with a standard deviation of 1.6. For the 4 with this ion, the mean error was −0.2. For the 10 with this ligand, the mean error was −2.0, with a standard deviation of 2.0.", "scatter": "Independent searches of one solute's outer waters scatter by about 6 kJ/mol, which here is a standard deviation of about 1.4 in the value.", "pKa": {"ωB97M-V": 1.3, "PBE0-D3(BJ)": 2.4, "r²SCAN-D4": 0.3, "CCSD(T)": 1.2}, "agreement": "The 4 methods agree in sign, and span 2.1, or 162% of ωB97M-V's value. They share the structures and the model of the water, whose errors aren't in that spread."}, {"model": "with no outer waters", "equation": "[Sc(H₂PO₄)(H₂O)₅]²⁺ ⇌ [Sc(HPO₄)(H₂O)₅]⁺ + H⁺", "known_error": "Against 184 pKa values of complexes and oxoacids that were measured, or follow from measured constants, ωB97M-V's values with no outer waters were 3.7 powers of ten off on average (61% of their mean size), with a mean error of −1.6. The other methods' average misses were: PBE0-D3(BJ) 3.7, r²SCAN-D4 3.6, LC-ωPBE-D3(BJ) 3.8, CCSD(T) 4.3 (on 98). Between like-charged cases that differ only in the ion or the ligand, the 1583 changes were off by 91% of their measured mean size, and 87% of the 1256 of a power of ten or more had the right sign. Within one oxidation state, the 564 changes were off by 118% of their measured mean size, and 85% of the 363 of a power of ten or more had the right sign. The check of ωB97M-V, whose marks were 2 powers of ten, 50% and 85%, was missed. For the 27 with this case's charges, the mean error was −3.1, with a standard deviation of 2.6. For the 4 with this ion, the mean error was −1.9. For the 10 with this ligand, the mean error was −1.8, with a standard deviation of 1.5.", "pKa": {"ωB97M-V": -0.6, "PBE0-D3(BJ)": 2.7, "r²SCAN-D4": 0.1, "LC-ωPBE-D3(BJ)": 2.6, "CCSD(T)": 0.9}, "agreement": "The 5 methods differ in sign, and span 3.3. They share the structures and the model of the water, whose errors aren't in that spread.", "in_another_continuum": {"ωB97M-V in C-PCM": -2.8}}], "free_energy's_parts_kJ_per_mol": {"ωB97M-V energy in a vacuum": 746.9, "ωB97M-V SMD solvation": 395.9, "the protons' cited hydration": -1112.5, "B3LYP-D4 nuclear motion, with spin and symmetry": -33.8, "total with no outer waters": -3.6, "ωB97M-V change to the model with outer waters": 10.8, "total with 12 outer waters": 7.2}, "species": [{"species": "[Sc(H₂PO₄)(H₂O)₅]²⁺", "spin": "singlet", "coordination_number": 6, "shape": "octahedral", "opposite_each_other": ["H₂O and H₂O", "H₂O and H₂O", "H₂O and phosphoryl O of H₂PO₄"], "bonds_to_the_centre": [{"donor": "phosphoryl O of H₂PO₄", "B3LYP-D4_lengths_Å": [2.003], "ωB97M-V_bond_orders": [0.61]}, {"donor": "H₂O", "B3LYP-D4_lengths_Å": [2.141, 2.145, 2.146, 2.15, 2.158], "ωB97M-V_bond_orders": [0.39, 0.38, 0.38, 0.38, 0.36]}], "ωB97M-V_charges_e": {"Sc": 1.51, "H₂PO₄": -0.53, "H₂O, on average": 0.2}, "the_ligands'_movable_protons_are_on": {"phosphoryl O": 2}, "most_positive_proton": {"on": "O", "ωB97M-V_charge_e": 0.451, "B3LYP-D4_bond_length_Å": 0.972}, "ωB97M-V_levels_eV": {"highest filled": -11.307, "lowest empty": 0.321}, "ωB97M-V_dipole_D": 21.85, "ωB97M-V_SMD_solvation_energy_kJ_per_mol": -964.6, "CCSD_T1_diagnostic": 0.0128, "B3LYP-D4_zero_point_energy_kJ_per_mol": 416.3, "symmetry_number": 4, "searched": {"relaxations by the learned potential": 220, "constitutions ranked by DFT": 27, "forms that DFT began to relax": 9}, "other_forms": [{"form": "[Sc(H₂PO₄)(H₂O)₆]²⁺", "spin": "singlet", "shape": "capped trigonal prismatic", "donors": {"phosphoryl O of H₂PO₄": 1, "H₂O": 6}, "the_ligands'_movable_protons_are_on": {"phosphoryl O": 2}, "free_energy_above_it_with_no_outer_waters_kJ_per_mol": {"ωB97M-V": 9.0, "PBE0-D3(BJ)": 14.4, "r²SCAN-D4": 5.2, "LC-ωPBE-D3(BJ)": 17.1}}, {"form": "[Sc(H₂PO₄)(H₂O)₇]²⁺", "spin": "singlet", "shape": "dodecahedral", "donors": {"phosphoryl O of H₂PO₄": 1, "H₂O": 7}, "the_ligands'_movable_protons_are_on": {"phosphoryl O": 2}, "free_energy_above_it_with_no_outer_waters_kJ_per_mol": {"ωB97M-V": 20.4, "PBE0-D3(BJ)": 31.7, "r²SCAN-D4": 15.4, "LC-ωPBE-D3(BJ)": 34.6}}], "B3LYP-D4_harmonic_wavenumbers_cm⁻¹": "17 34 42 54 76 88 97 103 108 122 138 139 148 153 156 162 170 178 206 214 227 262 268 298 342 363 370 399 408 409 418 473 479 486 502 507 512 546 598 815 864 892 987 1007 1059 1181 1560 1561 1564 1566 1581 3189 3735 3737 3738 3739 3742 3743 3790 3816 3818 3820 3820", "B3LYP-D4_atoms_Å": "Sc 0.000 0.000 0.000; O 2.558 -2.289 -2.438; P 1.739 -0.945 -2.661; O 0.640 -1.022 -1.600; O 2.572 0.289 -2.619; O 1.086 -1.042 -4.106; O -1.587 -1.402 0.342; O 1.409 1.512 -0.560; O -1.491 1.223 -0.941; O 1.410 -1.052 1.236; O -0.431 1.043 1.839; H -1.634 -2.284 -0.065; H -0.973 1.848 1.886; H 1.910 -1.811 0.892; H -1.357 2.166 -1.134; H 1.952 1.982 0.093; H -2.446 1.082 -0.831; H 3.322 -2.412 -3.028; H 1.998 1.234 -1.318; H 1.313 -1.181 2.194; H 0.113 1.014 2.644; H -2.168 -1.408 1.121; H 0.533 -1.828 -4.264", "forms_compared_with_outer_waters": {"about": "Each is from its own search, and as DFT left it. Their free energies are by ωB97M-V and the learned potential's vibrations, and are unsure by about 10 kJ/mol. ", "forms": [{"form": "[Sc(H₂PO₄)(H₂O)₅]²⁺", "spin": "singlet", "shape": "octahedral", "donors": {"phosphoryl O of H₂PO₄": 1, "H₂O": 5}, "the_ligands'_movable_protons_are_on": {"phosphoryl O": 2}, "free_energy_kJ_per_mol": 0}, {"form": "[Sc(H₂PO₄)(H₂O)₇]²⁺", "spin": "singlet", "shape": "square antiprismatic", "donors": {"phosphoryl O of H₂PO₄": 1, "H₂O": 7}, "the_ligands'_movable_protons_are_on": {"phosphoryl O": 2}, "free_energy_kJ_per_mol": 2}, {"form": "[Sc(H₂PO₄)(H₂O)₆]²⁺", "spin": "singlet", "shape": "capped trigonal prismatic", "donors": {"phosphoryl O of H₂PO₄": 1, "H₂O": 6}, "the_ligands'_movable_protons_are_on": {"phosphoryl O": 2}, "free_energy_kJ_per_mol": 21}, {"form": "[Sc(H₂PO₄)(H₂O)₇]²⁺", "spin": "singlet", "shape": "dodecahedral", "donors": {"phosphoryl O of H₂PO₄": 1, "H₂O": 7}, "the_ligands'_movable_protons_are_on": {"phosphoryl O": 2}, "free_energy_kJ_per_mol": 26}]}, "its_clusters_with_outer_waters": [{"hydrogen_bonds_given_to_the_outer_waters": 11, "hydrogen_bonds_taken_from_them": 4, "ωB97M-V_charge_on_them_e": 0.76, "B3LYP-D4_bonds_to_the_centre_Å": {"phosphoryl O of H₂PO₄": [2.009], "H₂O": [2.114, 2.142, 2.144, 2.145, 2.188]}, "ωB97M-V_chemical_potential_less_that_with_no_outer_waters_kJ_per_mol": -56.3}], "the_first_cluster's_B3LYP-D4_atoms_Å": "Sc 0.000 0.000 0.000; O 2.678 -2.512 -2.318; P 1.676 -1.320 -2.595; O 0.691 -1.232 -1.428; O 2.419 -0.022 -2.824; O 0.907 -1.807 -3.868; O -1.642 -1.094 0.840; O 1.413 1.384 -0.746; O -1.512 0.760 -1.317; O 1.316 -1.031 1.340; O -0.203 1.479 1.599; H -1.532 -1.550 1.721; H -1.054 1.996 1.658; H 2.198 -1.347 1.008; H -1.342 1.610 -1.846; H 1.606 2.293 -0.418; H -2.415 0.817 -0.920; H 3.094 -2.431 -1.411; H 1.933 1.142 -1.545; H 1.387 -0.714 2.269; H 0.037 1.138 2.495; H -2.496 -0.602 0.847; H -0.049 -1.417 -3.911; O -2.404 2.981 1.382; H -2.722 3.514 2.127; H -2.015 3.620 0.733; O -3.620 0.748 0.371; H -3.371 1.605 0.792; H -4.581 0.762 0.247; O -1.045 2.914 -2.676; H -0.173 2.768 -3.105; H -0.921 3.585 -1.967; O -0.999 4.517 -0.422; H -1.139 5.474 -0.479; H -0.103 4.397 -0.027; O 4.661 0.221 -1.169; H 3.928 0.208 -1.827; H 4.585 1.080 -0.727; O 3.587 -1.883 0.134; H 4.229 -2.430 0.613; H 4.087 -1.088 -0.197; O 1.201 2.092 -4.118; H 1.888 2.664 -4.491; H 1.675 1.324 -3.717; O -1.268 -2.381 3.145; H -1.673 -1.953 3.916; H -0.315 -2.375 3.333; O -0.896 1.203 -5.667; H -0.121 1.583 -5.187; H -1.538 1.926 -5.723; O 1.355 3.646 0.671; H 0.937 3.023 1.303; H 2.057 4.105 1.157; O 0.867 0.194 3.750; H 1.518 0.657 4.300; H 0.312 -0.305 4.372; O -1.430 -0.758 -3.868; H -1.510 -0.327 -2.993; H -1.344 -0.013 -4.518"}, {"species": "[Sc(HPO₄)(H₂O)₅]⁺", "spin": "singlet", "coordination_number": 7, "shape": "pentagonal bipyramidal", "opposite_each_other": ["H₂O and H₂O"], "bonds_to_the_centre": [{"donor": "phosphoryl O of HPO₄", "B3LYP-D4_lengths_Å": [2.12, 2.122], "ωB97M-V_bond_orders": [0.48, 0.48]}, {"donor": "H₂O", "B3LYP-D4_lengths_Å": [2.176, 2.183, 2.218, 2.223, 2.25], "ωB97M-V_bond_orders": [0.35, 0.35, 0.33, 0.32, 0.31]}], "ωB97M-V_charges_e": {"Sc": 1.42, "HPO₄": -1.37, "H₂O, on average": 0.19}, "the_ligands'_movable_protons_are_on": {"phosphoryl O": 1}, "most_positive_proton": {"on": "O", "ωB97M-V_charge_e": 0.445, "B3LYP-D4_bond_length_Å": 0.971}, "ωB97M-V_levels_eV": {"highest filled": -10.42, "lowest empty": 0.374}, "ωB97M-V_dipole_D": 30.91, "ωB97M-V_SMD_solvation_energy_kJ_per_mol": -568.7, "CCSD_T1_diagnostic": 0.015, "B3LYP-D4_zero_point_energy_kJ_per_mol": 394.5, "symmetry_number": 2, "searched": {"relaxations by the learned potential": 220, "constitutions ranked by DFT": 32, "forms that DFT began to relax": 9}, "other_forms": [{"form": "[Sc(HPO₄)(H₂O)₆]⁺", "spin": "singlet", "shape": "capped trigonal prismatic", "donors": {"phosphoryl O of HPO₄": 1, "H₂O": 6}, "the_ligands'_movable_protons_are_on": {"phosphoryl O": 1}, "free_energy_above_it_with_no_outer_waters_kJ_per_mol": {"ωB97M-V": 10.3, "PBE0-D3(BJ)": 7.6, "r²SCAN-D4": 4.9, "LC-ωPBE-D3(BJ)": 13.0}}, {"form": "[Sc(H₂PO₄)(OH)(H₂O)₅]⁺", "spin": "singlet", "shape": "capped trigonal prismatic", "donors": {"phosphoryl O of H₂PO₄": 1, "H₂O": 5, "OH": 1}, "the_ligands'_movable_protons_are_on": {"phosphoryl O": 2}, "free_energy_above_it_with_no_outer_waters_kJ_per_mol": {"ωB97M-V": 15.1, "PBE0-D3(BJ)": 13.1, "r²SCAN-D4": 10.2, "LC-ωPBE-D3(BJ)": 18.8}}], "B3LYP-D4_harmonic_wavenumbers_cm⁻¹": "43 45 65 81 94 114 129 145 147 165 172 178 190 192 214 225 232 242 261 266 273 284 302 320 325 346 368 377 381 395 441 492 515 529 533 533 586 604 643 820 961 964 1009 1203 1563 1566 1570 1573 1610 3746 3748 3749 3752 3754 3757 3827 3828 3830 3830 3841", "B3LYP-D4_atoms_Å": "Sc 0.000 0.000 0.000; O 0.690 -1.162 -1.634; P -0.020 -0.334 -2.741; O -0.688 0.756 -1.860; O -1.189 -1.248 -3.379; O 0.812 0.126 -3.885; O -1.778 1.249 0.470; O 0.072 0.303 2.229; O 1.359 1.699 -0.029; O 1.734 -1.162 0.752; O -1.387 -1.651 0.340; H -1.802 -1.610 -2.717; H -2.341 1.110 1.249; H -2.373 1.388 -0.285; H -0.429 1.005 2.673; H 0.043 -0.465 2.823; H 1.158 2.487 -0.560; H 1.831 2.002 0.763; H 2.048 -1.882 0.183; H 1.915 -1.418 1.670; H -1.111 -2.562 0.149; H -1.957 -1.689 1.125", "forms_compared_with_outer_waters": {"about": "Each is from its own search, and as DFT left it. Their free energies are by ωB97M-V and the learned potential's vibrations, and are unsure by about 10 kJ/mol. ", "forms": [{"form": "[Sc(HPO₄)(H₂O)₅]⁺", "spin": "singlet", "shape": "capped trigonal prismatic", "donors": {"phosphoryl O of HPO₄": 2, "H₂O": 5}, "the_ligands'_movable_protons_are_on": {"phosphoryl O": 1}, "free_energy_kJ_per_mol": 0}, {"form": "[Sc(HPO₄)(H₂O)₆]⁺", "spin": "singlet", "shape": "capped octahedral", "donors": {"phosphoryl O of HPO₄": 1, "H₂O": 6}, "the_ligands'_movable_protons_are_on": {"phosphoryl O": 1}, "free_energy_kJ_per_mol": 6}, {"form": "[Sc(HPO₄)(H₂O)₇]⁺", "spin": "singlet", "shape": "square antiprismatic", "donors": {"phosphoryl O of HPO₄": 1, "H₂O": 7}, "the_ligands'_movable_protons_are_on": {"phosphoryl O": 1}, "free_energy_kJ_per_mol": 22}]}, "its_clusters_with_outer_waters": [{"hydrogen_bonds_given_to_the_outer_waters": 11, "hydrogen_bonds_taken_from_them": 7, "ωB97M-V_charge_on_them_e": 0.48, "B3LYP-D4_bonds_to_the_centre_Å": {"phosphoryl O of HPO₄": [2.153, 2.192], "H₂O": [2.183, 2.187, 2.191, 2.223, 2.229]}, "ωB97M-V_chemical_potential_less_that_with_no_outer_waters_kJ_per_mol": -52.6}], "the_first_cluster's_B3LYP-D4_atoms_Å": "Sc 0.000 0.000 0.000; O 0.411 -1.104 -1.802; P 0.006 0.000 -2.807; O -0.573 1.059 -1.833; O -1.152 -0.565 -3.739; O 1.118 0.495 -3.690; O -1.965 0.841 0.633; O 0.060 -0.099 2.184; O 1.092 1.883 0.250; O 2.010 -0.803 0.288; O -1.131 -1.888 0.312; H -1.870 -0.997 -3.184; H -2.430 0.263 1.283; H -2.601 1.022 -0.105; H 0.142 0.672 2.796; H 0.454 -0.896 2.611; H 1.585 2.126 -0.582; H 1.755 1.899 0.997; H 2.324 -1.544 -0.276; H 2.545 -0.790 1.118; H -0.535 -2.673 0.413; H -1.738 -1.866 1.086; O -0.982 3.351 1.505; H -0.191 3.136 0.968; H -1.555 2.582 1.305; O 2.375 2.406 -2.078; H 3.315 2.181 -2.016; H 1.997 1.750 -2.713; O 2.405 -2.811 -1.574; H 1.572 -2.329 -1.811; H 3.054 -2.368 -2.160; O 2.728 1.941 2.381; H 1.992 2.101 3.008; H 2.989 1.009 2.543; O 0.256 2.186 3.644; H -0.266 2.733 3.002; H -0.140 2.325 4.517; O 3.321 -0.795 2.670; H 4.200 -1.198 2.720; H 2.684 -1.467 3.010; O -2.936 -1.546 -1.993; H -3.308 -0.664 -1.792; H -2.356 -1.748 -1.230; O 0.776 -3.806 0.671; H 0.575 -4.755 0.661; H 1.460 -3.673 -0.014; O 1.180 -2.430 3.065; H 0.868 -2.940 3.827; H 1.069 -3.013 2.277; O 3.525 -0.937 -3.424; H 4.147 -0.312 -3.024; H 2.686 -0.428 -3.516; O -3.260 1.263 -1.668; H -3.729 2.080 -1.892; H -2.323 1.375 -1.960; O -2.947 -1.170 2.247; H -3.872 -1.460 2.217; H -2.711 -1.157 3.189"}], "run_times": ["a search by a learned potential (OrbMol-v2, with a cheap continuum), with single points and forces by B3LYP-D4 in C-PCM water in PySCF, 2 runs (28 to 29 atoms): 684 to 876 s each on 16 vCPUs (AMD EPYC, Intel Xeon).", "relaxation of the likeliest forms by B3LYP-D4 in C-PCM water, in PySCF, 2 runs (28 to 29 atoms): 960 to 1,106 s each on 16 vCPUs (AMD EPYC, Intel Xeon).", "a search by a learned potential (OrbMol-v2, with a cheap continuum), with single points by B3LYP-D4 in C-PCM water in PySCF (3 atoms): 18 s on 8 vCPUs (AMD EPYC).", "relaxation of the likeliest forms by B3LYP-D4 in C-PCM water, in PySCF (3 atoms): 17 s on 4 vCPUs (AMD EPYC).", "vibrations by B3LYP-D4 in C-PCM water, in PySCF (3 atoms): 5 s on 4 vCPUs (AMD EPYC).", "def2-TZVPD single points in PySCF, in four functionals in SMD water, and in ωB97M-V also in C-PCM and a vacuum, 5 runs (3 to 25 atoms): 11 to 1,187 s each on 4 vCPUs (AMD EPYC, Intel Xeon).", "def2-TZVPD single points in PySCF, in four functionals in SMD water, and in ωB97M-V also in C-PCM and a vacuum, 4 runs (26 to 29 atoms): 543 to 730 s each on 8 vCPUs (AMD EPYC, Intel Xeon).", "vibrations by B3LYP-D4 in C-PCM water, in PySCF, 6 runs (22 to 29 atoms): 759 to 1,554 s each on 16 vCPUs (AMD EPYC).", "a search for forms with more bound waters by a learned potential (OrbMol-v2, with a cheap continuum), with single points by B3LYP-D4 in C-PCM water in PySCF, 2 runs (28 to 29 atoms): 70 to 81 s each on 8 vCPUs (AMD EPYC, Intel Xeon).", "a search of outer waters by a learned potential (OrbMol-v2, with a cheap continuum), 7 runs (58 to 65 atoms): 799 to 1,728 s each on 32 vCPUs (AMD EPYC, Intel Xeon).", "relaxation with outer waters by B3LYP-D4 in C-PCM water, in PySCF, 2 runs (58 to 59 atoms): 1,259 to 1,315 s each on 16 vCPUs (AMD EPYC).", "def2-TZVPD single points in PySCF, in three functionals in SMD water, 7 runs (58 to 65 atoms): 910 to 1,610 s each on 32 vCPUs (AMD EPYC, Intel Xeon).", "relaxation with outer waters by B3LYP-D4 in C-PCM water, in PySCF, 5 runs (61 to 65 atoms): 809 to 1,649 s each on 32 vCPUs (AMD EPYC, Intel Xeon).", "vibrations with outer waters by B3LYP-D4 in C-PCM water, in PySCF, 6 runs (58 to 59 atoms): 1,751 to 2,685 s each on 32 vCPUs (AMD EPYC)."]}